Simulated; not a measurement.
{"subject": "Diffusion of one Rh adatom on Rh(110)", "series": ["Adatoms on Rh(110), in which the adatom changes", "Rh adatoms on metals' fcc (110) faces, in which the substrate's metal changes", "Metals' own adatoms on metals' fcc (110) faces, in which the metal changes"], "substrate": "The cell has Rh₈₄ and one adatom, in 10.69 × 11.34 Å at 90°, and is 23.5 Å high. It was cut from the fcc crystal (a = 3.780 Å in PBEsol), with close-packed rows along x, and its lowest 36 atoms are held. The clean slab was relaxed in each semilocal method, also from one random shake, which found nothing lower by over 0.02 eV. No other reconstruction was tried, whatever the real face does.", "method": {"PBEsol": "Plane-wave PAW in the DFT code, with a cutoff of 420 eV (the middle of a smooth one), 3 × 3 k-points centred on Γ, Gaussian smearing of 0.15 eV extrapolated to zero, and a dipole correction. Sites and saddles were run without spin, unless a test of each found a lower magnetic state. Each site and saddle is converged to 0.03 eV/Å on DFT's own forces, and each saddle's DFT curvature along its path is negative or nearly zero, unless a doubt says otherwise. Forces had an SCF tolerance of 1e-6 eV an atom, which is looser than the default. Each energy had the default, and the program's search for lower electronic states. In a magnetic slab that search keeps the order of the slab's moments.", "r²SCAN+rVV10": "Converged in the same way at its own lattice constant (+0.2%), with a cutoff of 450 eV. Its points began at PBEsol's, and it had no search of its own for other sites or paths.", "RPBE": "Converged in the same way at its own lattice constant (+1.9%), with a cutoff of 420 eV. Its points began at PBEsol's, and it had no search of its own for other sites or paths.", "search": "The learned potential PET-MAD-S v1.6.0, corrected to this case's 26 PBEsol points, proposed the structures. From 7 unlike places it found 1 site and traced 2 paths between sites, and 2 exchanges with one surface atom, of which DFT followed the lowest if it came within about 0.6 eV of the hops. Every energy here is DFT's, but which sites a saddle joins, and the stability of each point in other directions, rest on that corrected potential.", "left_out": "The energies have no zero-point or thermal part, and no spin–orbit coupling. The cell is neutral, and the surface has no defects but those named."}, "known_errors": ["Against 87 measured barriers on flat faces, mostly of metals, r²SCAN+rVV10's median error is 26% (0.08 eV), more often too high than too low, which misses our mark of 20%. Between cases that share an adatom or a substrate and differ by over 0.1 eV, it has the right order in 169 of 186 pairs, with a mean error of 47% of the mean difference. The measurements have errors too, and those of different laboratories sometimes differ severalfold. On the 67 that all three have, the median errors are 25% in r²SCAN+rVV10, 26% in PBEsol and 19% in RPBE.", "Against 26 measured adsorption energies of metal atoms, nearly all on metals, r²SCAN+rVV10's median error is 26% (0.53 eV; always guessing the measured median gives 15%), and it binds too strongly in 21. That misses our mark of 10%.", "A harder search from other starts, begun on another potential, was made for 24 random cases of this sort. It changed none of 31 barriers by over 0.03 eV, and 2 more had a value in only one of the searches. Rearranged structures are only met by chance, and it met one over 0.1 eV below the usual search's lowest in 1 of those cases. In one its lowest site was 1.6 eV (20%) higher.", "In 15 random cases on flat metals, two more layers with a finer k-mesh and more vacuum changed barriers by a mean of 0.01 eV (2% of their mean size) and at most 0.03 eV, and adsorption energies by a mean of 0.04 eV (1% or less of their mean size) and at most 0.14 eV. In 1 case the larger cell gave no barrier. In one more the two cells' lowest sites were unlike structures, 2.8 eV apart.", "In 11 random cases on flat metals, a wider cell changed barriers by a mean of 0.01 eV (3% of their mean size) and at most 0.07 eV, and adsorption energies by a mean of 0.04 eV (1% of their mean size) and at most 0.11 eV. In one more the two cells' lowest sites were unlike structures, 1.1 eV apart."], "meanings": "An adsorption energy is from the clean slab and the free atom, and is negative where the atom binds. A barrier for hopping is the highest saddle on the lowest route that was found from the adatom's lowest site to a copy of it, less that site's energy. A structure counts as rearranged, and not as a site, if an atom of the slab has left its place, or if the adatom lies over 2 Å below where it would touch the slab from above (by covalent radii). In an exchange the adatom takes a surface atom's place, and that atom becomes the adatom. Its barrier also counts from the lowest site.", "doubts": ["Some of these results are doubtful; see the notes after them."], "energies_eV": {"barrier for hopping, in the easiest direction": {"PBEsol": 0.578, "r²SCAN+rVV10": 0.591, "RPBE": 0.49}, "barrier for hopping, in any other direction": {"PBEsol": 1.647, "r²SCAN+rVV10": 1.592, "RPBE": 1.307}, "barrier for exchange with a surface atom": {"PBEsol": 0.877, "r²SCAN+rVV10": 0.796, "RPBE": 0.774}, "adsorption energy": {"PBEsol": -6.024, "r²SCAN+rVV10": -5.165, "RPBE": -4.484}}, "agreement_between_methods": ["The barrier for hopping spans 0.101 eV among these 3 methods, or 18% of their mean size.", "The adsorption energy spans 1.540 eV among these 3 methods, or 29% of their mean size.", "Of the easiest hop and exchange, the easiest hop is lower in PBEsol, r²SCAN+rVV10 and RPBE.", "They agree on the sign of each energy that more than one of them gives."], "rates_per_second": {"about": "At 25, 100, 250 and 400 °C, for crossing one copy of that saddle from the site that its barrier counts from, by transition-state theory with no tunnelling or recrossing. Every method takes PBEsol's prefactors, which treat the adatom alone, on a held slab, as a quantum harmonic oscillator. The prefactors haven't been checked against measurements, and an error of 0.1 eV in a barrier changes a rate 49-fold at 25 °C and 5.6-fold at 400 °C.", "hopping, in the easiest direction": {"prefactor": "1.4e12, 1.4e12, 1.4e12, 1.4e12 (from vibrations of 1.8, 3.6 and 5.5 THz at the site, and 4.9 and 5.3 THz across the saddle)", "PBEsol": "2.3e2, 2.2e4, 3.8e6, 6.5e7", "r²SCAN+rVV10": "1.4e2, 1.4e4, 2.8e6, 5.2e7", "RPBE": "7.2e3, 3.3e5, 2.6e7, 3.0e8", "fastest_over_slowest": "51, 23, 9.4, 5.7"}, "hopping, in any other direction": {"prefactor": "1.5e12, 1.5e12, 1.5e12, 1.5e12 (from vibrations of 1.8, 3.6 and 5.5 THz at the site, and 4.1 and 5.9 THz across the saddle)", "PBEsol": "2.2e-16, 8.6e-11, 2.1e-4, 7.1e-1", "r²SCAN+rVV10": "1.9e-15, 4.8e-10, 7.0e-4, 1.8e0", "RPBE": "1.2e-10, 3.4e-6, 3.9e-1, 2.5e2", "fastest_over_slowest": "5.6e5, 3.9e4, 1.9e3, 3.5e2"}, "exchange with a surface atom": {"prefactor": "1.4e12, 1.4e12, 1.4e12, 1.4e12 (assumed to be that for hopping in the easiest direction, so these rates may be tenfold off or more)", "PBEsol": "2.1e-3, 2.0e0, 4.9e3, 3.8e5", "r²SCAN+rVV10": "4.8e-2, 2.5e1, 3.0e4, 1.5e6", "RPBE": "1.1e-1, 4.9e1, 4.9e4, 2.2e6", "fastest_over_slowest": "55, 25, 9.8, 5.9"}}, "routes_in_PBEsol": {"barrier for hopping, in the easiest direction": "The route runs along the close-packed rows. On the corrected potential the route has 1 move, of 2.7 Å, and advances by (2.7, 0.0) Å.", "barrier for hopping, in any other direction": "The route runs across the close-packed rows. On the corrected potential the route has 1 move, of 3.8 Å, and advances by (0.0, -3.8) Å.", "barrier for exchange with a surface atom": "On the corrected potential the Rh atom that is pushed out ends 4.6 Å from where the adatom was, across the close-packed rows."}, "sites_and_saddles_in_PBEsol": {"lowest site": {"place": "a hollow of the trough", "nearest_neighbours_A": "1 Rh at 2.51, 4 Rh at 2.59", "height_over_the_clean_slab's_outermost_atom_A": 1.24, "most_displaced_atom_of_the_slab": "Rh, by 0.08 Å", "adatom's_Bader_charge_e": -0.07, "adatom's_Hirshfeld_moment_muB": 0.0, "change_in_the_work_function_eV": -0.05, "atoms_around_the_adatom_A": "Rh 0.00 0.00 0.00; Rh 0.00 0.00 -2.51; Rh 1.34 -1.86 -1.21; Rh 1.34 1.86 -1.21; Rh -1.35 -1.86 -1.21; Rh -1.35 1.86 -1.21; Rh 2.69 0.00 -2.45; Rh -2.69 0.00 -2.45"}, "saddle of the hop in the easiest direction": {"energy_over_the_lowest_site_eV": 0.578, "place": "a long bridge, in the trough", "nearest_neighbours_A": "2 Rh at 2.38, 2 Rh at 2.68", "height_over_the_clean_slab's_outermost_atom_A": 1.18, "most_displaced_atom_of_the_slab": "Rh, by 0.18 Å", "adatom's_Bader_charge_e": -0.03, "adatom's_Hirshfeld_moment_muB": 0.0, "change_in_the_work_function_eV": -0.09, "adatom's_rough_share_of_the_motion_along_the_path": 0.94, "atoms_around_the_adatom_A": "Rh 0.00 0.00 0.00; Rh 0.00 -2.07 -1.18; Rh 0.00 2.07 -1.18; Rh -1.32 0.00 -2.33; Rh 1.32 0.00 -2.33; Rh 2.67 1.91 -1.15; Rh 2.67 -1.91 -1.15; Rh -2.67 -1.91 -1.15; Rh -2.67 1.91 -1.15"}, "saddle of the hop in another direction": {"energy_over_the_lowest_site_eV": 1.647, "place": "a short bridge, on a row", "nearest_neighbours_A": "2 Rh at 2.33", "height_over_the_clean_slab's_outermost_atom_A": 1.8, "most_displaced_atom_of_the_slab": "Rh, by 0.17 Å", "adatom's_Bader_charge_e": -0.02, "adatom's_Hirshfeld_moment_muB": 0.0, "change_in_the_work_function_eV": -0.26, "adatom's_rough_share_of_the_motion_along_the_path": 0.99, "atoms_around_the_adatom_A": "Rh 0.00 0.00 0.00; Rh 1.51 0.00 -1.77; Rh -1.51 0.00 -1.77; Rh 0.00 1.85 -2.96; Rh 0.00 -1.86 -2.96; Rh 1.33 3.78 -1.79; Rh -1.33 3.78 -1.79; Rh 1.33 -3.78 -1.79; Rh -1.33 -3.78 -1.79; Rh -4.05 0.00 -1.80; Rh 4.05 0.00 -1.80"}, "saddle of the exchange": {"energy_over_the_lowest_site_eV": 0.877, "nearest_neighbours_A": "1 Rh at 2.41, 1 Rh at 2.43, 1 Rh at 2.59, 1 Rh at 2.66, 1 Rh at 2.70", "height_over_the_clean_slab's_outermost_atom_A": 0.82, "most_displaced_atom_of_the_slab": "Rh, by 1.18 Å, with its neighbours 1 Rh at 2.41, 1 Rh at 2.45, 1 Rh at 2.55, 1 Rh at 2.69, 1 Rh at 2.80 Å", "adatom's_Bader_charge_e": -0.05, "adatom's_Hirshfeld_moment_muB": 0.0, "change_in_the_work_function_eV": 0.05, "adatom's_rough_share_of_the_motion_along_the_path": 0.28, "atoms_around_the_adatom_A": "Rh 0.00 0.00 0.00; Rh -0.55 -2.33 -0.20; Rh 1.00 0.58 -2.14; Rh -0.38 2.44 -0.81; Rh -1.69 0.51 -2.00; Rh 2.21 -1.31 -0.80; Rh -3.01 -1.40 -0.80; Rh 2.29 2.42 -0.80; Rh -0.38 -1.34 -3.39; Rh 0.96 -3.22 -2.06; Rh -3.05 2.43 -0.80; Rh 3.65 0.55 -2.00"}}, "clean_surface": {"work_function_eV": {"PBEsol": 4.78, "r²SCAN+rVV10": 4.71, "RPBE": 4.5}, "top_layer's_d_band_centre_from_the_Fermi_level_eV": {"PBEsol": {"Rh": -1.75}}, "largest_Hirshfeld_moment_of_an_atom_muB": {"PBEsol": 0.0, "r²SCAN+rVV10": 0.97, "RPBE": 0.0}}, "free_atom": {"moment_muB": {"PBEsol": 3.0, "r²SCAN+rVV10": 3.0, "RPBE": 3.0}}, "notes_on_the_results": {"doubts": ["The methods give the adatom unlike spins at its lowest site, with 0.0 μB in PBEsol, 1.1 μB in r²SCAN+rVV10 and 0.0 μB in RPBE.", "The clean slab is magnetic in r²SCAN+rVV10 (up to 0.97 μB on an atom), but not in PBEsol and RPBE. That magnetism may be an error of the functional, which its values then carry."]}, "run_times": ["r²SCAN+rVV10 relaxation of a bulk metal in the DFT code (1 atoms): 9 s on 8 vCPUs (AMD EPYC).", "r²SCAN+rVV10 relaxation of a clean slab (84 atoms): 2,043 s on 16 vCPUs (AMD EPYC).", "PBEsol relaxation of a bulk metal in the DFT code (1 atoms): 8 s on 8 vCPUs (AMD EPYC).", "PBEsol relaxation of a clean slab, 2 runs (84 atoms): 88 to 456 s each on 16 vCPUs (AMD EPYC).", "search for sites and paths on the learned potential PET-MAD-S v1.6.0 (85 atoms): 122 s on 8 vCPUs (Intel Xeon).", "PBEsol single points that steer the search in the DFT code, 4 runs (85 atoms): 69 to 172 s each on 16 vCPUs (AMD EPYC).", "search for sites and paths on the learned potential PET-MAD-S v1.6.0, corrected to the DFT points so far, 7 runs (85 atoms): 135 to 648 s each on 8 vCPUs (AMD EPYC).", "PBEsol points that settle a minimum, and its search for lower states, in the DFT code (85 atoms): 309 s on 16 vCPUs (AMD EPYC).", "PBEsol points that settle a saddle, and its search for lower states, in the DFT code, 5 runs (85 atoms): 130 to 386 s each on 16 vCPUs (AMD EPYC).", "PBEsol single point of a clean slab, with the search for lower states, in the DFT code (84 atoms): 378 s on 16 vCPUs (AMD EPYC).", "PBEsol states of a free atom in the DFT code (1 atoms): 15 s on 8 vCPUs (AMD EPYC).", "PBEsol single points for the adatom's vibrations in the DFT code, 3 runs (85 atoms): 150 to 172 s each on 16 vCPUs (AMD EPYC).", "r²SCAN+rVV10 single point of a clean slab, with the search for lower states, in the DFT code (84 atoms): 506 s on 16 vCPUs (AMD EPYC).", "r²SCAN+rVV10 states of a free atom in the DFT code (1 atoms): 35 s on 8 vCPUs (AMD EPYC).", "r²SCAN+rVV10 points that settle a minimum, and its search for lower states, in the DFT code (85 atoms): 687 s on 16 vCPUs (AMD EPYC).", "r²SCAN+rVV10 points that settle a saddle, and its search for lower states, in the DFT code, 3 runs (85 atoms): 920 to 1,638 s each on 16 vCPUs (AMD EPYC).", "RPBE relaxation of a bulk metal in the DFT code (1 atoms): 8 s on 8 vCPUs (AMD EPYC).", "RPBE relaxation of a clean slab, 2 runs (84 atoms): 84 to 387 s each on 16 vCPUs (AMD EPYC).", "RPBE single point of a clean slab, with the search for lower states, in the DFT code (84 atoms): 395 s on 16 vCPUs (AMD EPYC).", "RPBE states of a free atom in the DFT code (1 atoms): 13 s on 8 vCPUs (AMD EPYC).", "RPBE points that settle a minimum, and its search for lower states, in the DFT code (85 atoms): 394 s on 16 vCPUs (AMD EPYC).", "RPBE points that settle a saddle, and its search for lower states, in the DFT code, 3 runs (85 atoms): 460 to 597 s each on 16 vCPUs (AMD EPYC)."]}